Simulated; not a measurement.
{"formula": "LaRhAuGa2", "space_group": "P4/nmm", "property": "Bader charges", "method": {"name": "r²SCAN, with Bader's analysis of the density", "program": "our DFT code", "known_error": "In our tests on over 100 crystals, our DFT code's and VASP's mean charges of an element differed by 0.01 e in the median, and by about 0.3 e at most, in perchlorates, where our DFT code's match a calculation with all the electrons."}, "notes": ["A Bader charge is not an oxidation state: in a salt it's usually smaller, and in an alloy it also counts how the atoms share the space.", "Our own script averages the atoms' charges, and gives any maximum of the density on a bond between two like atoms of a non-metal or metalloid to those atoms.", "Electrons between the atoms, as in an electride, count as an atom's unless the density has a maximum there.", "The values leave out spin–orbit coupling."], "values": {"mean_charges_e": {"La": 1.63, "Rh": -1.15, "Au": -0.89, "Ga": 0.21}, "mean_basin_volumes_Å3": {"La": 21.9, "Rh": 22.7, "Au": 23.6, "Ga": 15.7}}, "structure": {"origin_choice": 2, "cell": {"a": 4.434, "c": 10.139}, "sites": [["La", "2c", 0.25, 0.25, 0.2539], ["Rh", "2c", 0.25, 0.25, 0.6155], ["Au", "2a", 0.75, 0.25, 0], ["Ga", "2b", 0.75, 0.25, 0.5], ["Ga", "2c", 0.25, 0.25, 0.8571]], "relaxed_in": "r²SCAN", "starting_structure": "a calculated one from the Open Quantum Materials Database"}, "ground_state": {"method": "r²SCAN", "program": "our DFT code", "energy_above_hull_meV_per_atom": 45, "magnetic_order": "none"}, "run_times": {"this_property": ["Our DFT code, r²SCAN single point with Bader charges (10 atoms, 432 k-points): 37 s on 4 vCPUs (AMD EPYC)."]}}